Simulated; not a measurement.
{"formula": "KVP4O12", "space_group": "C2/m", "property": "electric field gradients and quadrupole couplings", "method": {"name": "r²SCAN+U (U = 1 eV on V)", "program": "dft", "known_error": "In our tests on 74 crystals, none a known magnet or with a U, 83 quadrupole couplings lay typically 10% from the measured ones, but small ones can be far off, and in four salts with nearly degenerate d orbitals Fe's Mössbauer splittings were mostly 1.6 to 3 times too large."}, "notes": ["The gradients are for atoms at rest. Vzz is the tensor's principal value of largest size. A coupling is the size of eQVzz/h, for the isotope's tabulated quadrupole moment Q (Stone, IAEA, INDC(NDS)-0833, 2021). A site's number counts its element's sites in the structure's order.", "The gradients are those of the magnetic state, whose order, uneven filling of the orbitals or slight distortion can give a site a gradient or an asymmetry that the structure's symmetry forbids. Where it makes a site's atoms differ, the largest is given. An NQR line leaves out the hyperfine field of that order, which would split it.", "The remaining notes are on the crystal's structure and ground state.", "In our tests on oxides, the gap in r²SCAN with a U missed measured ones by 0.5 eV on average, and was about as often too wide as too narrow.", "r²SCAN+U can choose the wrong magnetic order, or give one to a crystal that really has none."], "caution": "Some of these results are doubtful; see the notes after them.", "values": {"sites": {"K": {"Vzz_1e21_V_per_m2": -0.99, "asymmetry": 0.99, "isotope": "39K", "quadrupole_coupling_size_MHz": 1.44, "highest_NQR_line_MHz": 0.829}, "V": {"Vzz_1e21_V_per_m2": -8.02, "asymmetry": 0.23, "Vzz_axis": "towards a neighbouring O", "isotope": "51V", "quadrupole_coupling_size_MHz": 10.1, "highest_NQR_line_MHz": 2.15}, "P1": {"Vzz_1e21_V_per_m2": -7.78, "asymmetry": 0.43}, "P2": {"Vzz_1e21_V_per_m2": -6.43, "asymmetry": 0.47}, "O1": {"Vzz_1e21_V_per_m2": 12.8, "asymmetry": 0.59, "isotope": "17O", "quadrupole_coupling_size_MHz": 7.95, "highest_NQR_line_MHz": 2.25}, "O2": {"Vzz_1e21_V_per_m2": 13.9, "asymmetry": 0.45, "isotope": "17O", "quadrupole_coupling_size_MHz": 8.62, "highest_NQR_line_MHz": 2.5}, "O3": {"Vzz_1e21_V_per_m2": 7.38, "asymmetry": 0.2, "isotope": "17O", "quadrupole_coupling_size_MHz": 4.57, "highest_NQR_line_MHz": 1.36}, "O4": {"Vzz_1e21_V_per_m2": 13.8, "asymmetry": 0.32, "isotope": "17O", "quadrupole_coupling_size_MHz": 8.56, "highest_NQR_line_MHz": 2.52}, "O5": {"Vzz_1e21_V_per_m2": 9.15, "asymmetry": 0.21, "isotope": "17O", "quadrupole_coupling_size_MHz": 5.67, "highest_NQR_line_MHz": 1.68}, "O6": {"Vzz_1e21_V_per_m2": 9.11, "asymmetry": 0.18, "isotope": "17O", "quadrupole_coupling_size_MHz": 5.64, "highest_NQR_line_MHz": 1.68}, "O7": {"Vzz_1e21_V_per_m2": 9.03, "asymmetry": 0.33, "isotope": "17O", "quadrupole_coupling_size_MHz": 5.59, "highest_NQR_line_MHz": 1.64}}}, "structure": {"cell": {"a": 16.894, "b": 12.298, "c": 5.237, "beta": 101.44}, "sites": [["K", "4i", 0.0924, 0, 0.7347], ["V", "4e", 0.25, 0.25, 0], ["P", "8j", 0.0761, 0.2212, 0.1683], ["P", "8j", 0.1874, 0.3804, 0.4696], ["O", "4g", 0, 0.2839, 0], ["O", "4i", 0.3454, 0, 0.6033], ["O", "8j", 0.0518, 0.1226, 0.2901], ["O", "8j", 0.1064, 0.3141, 0.3805], ["O", "8j", 0.1375, 0.2089, 0.9955], ["O", "8j", 0.2123, 0.3735, 0.7596], ["O", "8j", 0.2494, 0.351, 0.3135]], "relaxed_in": "r²SCAN+U (U = 1 eV on V)", "starting_structure": "a guess, made by putting other elements into another crystal's structure, and relaxing or resizing it with learned potentials"}, "ground_state": {"method": "r²SCAN+U", "program": "dft", "energy_above_hull_meV_per_atom": 0, "magnetic_order": "ferromagnetic", "kind_of_order_is_decided_in_this_method": false}, "notes_on_the_results": {"notes": ["By Löwdin's projections, V's d orbitals hold 3.15 electrons, and dxy + dx²−y² − (dxz + dyz)/2 − dz² is −0.71, with z along the axis of Vzz. These counts move charge from anions to cations, so they compare only between sites with like neighbours, and to about 0.03 electron. A positive imbalance makes Vzz more positive, but uneven p orbitals, which aren't counted, often outweigh it.", "Where the asymmetry is near 1, Vzz's sign and axis say little.", "The remaining notes are on the crystal's structure and ground state.", "The magnetic order is undecided, since the lowest states are too close to rank with confidence.", "The gap depends on the order: in r²SCAN+U and on the same k-points, another state, with opposed spins and no net moment, has a gap that is 0.06 eV wider.", "The electrons with a U may settle in several states, and this is the lowest that a search found in this cell."]}, "run_times": {"this_property": ["r²SCAN+U single point with electric field gradients (36 atoms, 84 k-points, spin-polarised): 68 s on 16 vCPUs (Intel Xeon).", "r²SCAN+U single point (36 atoms, 84 k-points, spin-polarised): 83 s on 16 vCPUs (Intel Xeon).", "Together these used 40 vCPU-minutes."]}}